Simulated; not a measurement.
{"formula": "K2MnHf3S8", "space_group": "R3m", "property": "orbital make-up of the electronic states", "method": {"name": "r²SCAN+rVV10, with Löwdin's projections of the states", "program": "our DFT code", "known_error": "In our tests on 61 crystals, our DFT code and VASP agreed within 0.05 eV on a centre and 1 point on a share nine times in ten, but another choice of orbitals often changes a share by 10 to 60% of itself, and typically moves a centre by 0.1 eV, or by 0.3 for an early metal's d and 0.7 for a metal's p."}, "notes": ["Our DFT code projects the states on free atoms' orbitals, made orthogonal by Löwdin's method, and our own script averages over energy, so counts and shares are approximate.", "A shell's centre is the mean energy of the middle 80% of its filled states, over all its element's atoms, and its marks are the means around their 10% and 90% points. Its count includes its share of the bonds, so a formally empty shell has one too.", "Energies are from the valence-band top, and states are counted down to −12 eV, or −17 for K 3p, Hf 5d and S 3p. A shell may have gaps between its marks, so its centre is a mean and needn't be a level. Weight in a distant band can pull a mark far out, and the centre too.", "The shares of the highest filled and the lowest empty state are means over any states that are degenerate with them. Those within 0.3 eV can differ, since a flatter band nearby can outweigh that state.", "The rest of the states lies in shells that aren't named, such as most elements' outer s, or in no orbital, as between the atoms. Most metals' empty p shells aren't projected on, so their neighbours' counts and shares take in part of that weight.", "These states are calculated without spin–orbit coupling, which would split Hf 5d.", "The remaining notes are on the crystal's structure and ground state.", "Without a U, the gap in r²SCAN+rVV10 of a compound with moments on an open d shell can be several times too narrow.", "r²SCAN+rVV10 can choose the wrong magnetic order, or give one to a crystal that really has none."], "structure": {"cell": {"a": 7.359, "c": 23.472}, "sites": [["K", "3a", 0, 0, 0], ["K", "3a", 0, 0, 0.3487], ["Mn", "3a", 0, 0, 0.5043], ["Hf", "9b", 0.1642, 0.8358, 0.8322], ["S", "3a", 0, 0, 0.2242], ["S", "3a", 0, 0, 0.7695], ["S", "9b", 0.164, 0.836, 0.1059], ["S", "9b", 0.1706, 0.8294, 0.5606]], "relaxed_in": "r²SCAN+rVV10", "starting_structure": "a calculated one from the Alexandria database"}, "values": {"filled_shells": {"K 3p": {"electrons_per_atom": 6.0, "centre_eV": -14.08, "lower_mark_eV": -14.3, "upper_mark_eV": -13.7}, "Mn 3d": {"electrons_per_atom": 5.3, "centre_eV": -2.64, "lower_mark_eV": -4.1, "upper_mark_eV": -0.6}, "Hf 5d": {"electrons_per_atom": 2.6, "centre_eV": null, "lower_mark_eV": null, "upper_mark_eV": -2.4}, "S 3p": {"electrons_per_atom": 4.8, "centre_eV": -3.02, "lower_mark_eV": -4.7, "upper_mark_eV": -1.4}}, "shares_within_0.3_eV_of_the_valence_band_top_percent": {"S 3p": 58, "Mn 3d": 33, "Hf 5d": 6, "the rest": 4}, "shares_within_0.3_eV_of_the_conduction_band_bottom_percent": {"Hf 5d": 74, "S 3p": 14, "Mn 3d": 2, "the rest": 10}, "shares_of_the_highest_filled_state_percent": {"S 3p": 59, "Mn 3d": 31, "Hf 5d": 8, "the rest": 2}, "shares_of_the_lowest_empty_state_percent": {"Hf 5d": 77, "S 3p": 13, "Mn 3d": 2, "the rest": 8}}, "ground_state": {"method": "r²SCAN+rVV10", "program": "our DFT code", "energy_above_hull_meV_per_atom": 18, "magnetic_order": "antiferromagnetic"}, "notes_on_the_results": {"notes": ["Part of Hf 5d lies far down, among the s bands, which pull its lower mark down to −12.4 eV, and can pull its centre too, which comes out at −4.56 eV, so neither is given as a value.", "The highest energy at which K 3p holds most of the states is −13.95 eV, with no empty range between that and the next filled states."]}, "run_times": {"this_property": ["Our DFT code, r²SCAN+rVV10 single point with density of states (28 atoms, 75 k-points, 405-point k-mesh for the density of states, spin-polarised): 23 min on 16 vCPUs (Intel Xeon)."]}}